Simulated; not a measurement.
{"series": "interstitial N in a stack of SiO₂ on Si₃N₄, by its depth at interface 1, Si₃N₄ under SiO₂", "what_changes": "its depth, and with it the local bonds and strain, and the potential of any built-in field, which in a glass is an accident of this small cell", "about": "These values are gathered from the members' own records, and the series may have further members that aren't given here. A pair of members is compared in the methods that have both. The methods disagree on it if two put it in opposite orders, each by more than any stated margin, and it's otherwise too close to tell if one is within that margin. Signs are counted likewise. A percentage is null where the mean size is within the margin. Agreement between methods doesn't show that they're right.", "quantities": [{"quantity": "the formation energy of charge −1, in eV, with atoms exchanged with their elements and the Fermi level at the valence edge of amorphous Si₃N₄", "methods_and_checks": ["Plane-wave PAW DFT, with waves that fade out about a cutoff of 510 eV and end at 561, the one k-point (¼, ¼, ¼) and 0.01 eV of Gaussian smearing. The meta-GGA r²SCAN and the screened hybrid HSE06 each relaxed all the atoms, at a fixed lattice. Each cell is a periodic stack of 200 to 350 atoms or so, and a charge's images are corrected for in a model of layered dielectrics. Each charge has the lowest form that a search found near that site with the charge kept at the defect. Where a level lies outside the stack's gap, one of its charges is only metastable, and may lie several eV over a form that gives its carrier to the bands. A layer's band edges are calculated apart, in the same functional on a k-mesh, and lined up by the potential at its inner atoms. They are the bulk material's, and lack a thin layer's confinement, though a monolayer's are those of the lone sheet. A crystal's have r²SCAN's shift from spin–orbit coupling, which nothing else has, and a glass's lie in the tails of its bands. Against 10 measured levels of dangling bonds at Si and SiC under SiO₂, HSE06 was 0.58 eV off on average (28% of the gap). That failed our check, as it did no better between like cases than predicting no change. On Si its +1/0 levels were on average 0.31 eV too low (28%), and its 0/−1 levels 0.13 eV too high (12%). On SiC those of a C adatom over a second-layer C, which may not be the measured centre, were 2.01 eV too high (62%). Against 46 measured levels of main-group defects in bulk crystals, placed in the middle of such stacks' channels, HSE06 gave a value for 43, and was 0.13 eV off on average (7% of the gap). That missed our marks, but beat predicting no change between like cases. Against 24 measured levels of transition metals placed likewise, HSE06 was 0.18 eV off on average (13% of the gap). That passed our check. Against 9 measured levels in insulators, which are less surely assigned, HSE06 gave a value for 7, and was 0.54 eV off on average (8% of the insulator's calculated gap), mostly too low. That missed our marks, but beat predicting no change between like cases. Against 36 measured valence offsets at insulators, HSE06 was 0.73 eV off on average (36% of their size), mostly too low. That missed our marks, but beat predicting no change between like cases. HSE06's isotropic hyperfine couplings were a median of 22% from 9 measured ones. That missed our marks, but beat predicting no change between like cases."], "members": [{"member": "6.0 Å into the amorphous Si₃N₄ from interface 1, Si₃N₄ under SiO₂ (started beside N2)", "note": "In HSE06's charge +1 the added atom has pushed one of the stack's own over 2 Å away. The place given is the added atom's, and the trap may lie several Å from it.", "HSE06": 3.17, "HISS": 3.54, "r²SCAN": 2.55}, {"member": "3.4 Å into the amorphous Si₃N₄ from interface 1, Si₃N₄ under SiO₂ (started beside N67)", "note": "In charge −3 the atoms ended in different forms in HSE06 and r²SCAN, so part of their difference is one of structure.", "HSE06": 3.15, "HISS": 3.45}, {"member": "1.5 Å into the amorphous Si₃N₄ from interface 1, Si₃N₄ under SiO₂ (started beside O255)", "HSE06": 5.2, "HISS": 5.68, "r²SCAN": 4.44}, {"member": "0.5 Å into the amorphous Si₃N₄ from interface 1, Si₃N₄ under SiO₂ (started beside N34)", "note": "In HSE06 these atoms have left their sites in the clean stack, by up to 2.5 Å: in charge −2 and −3, O194 and O262. The energies and levels of such a charge include that rearrangement. In HSE06's charge +3 and +2 the defect's rebonding has left Si188 short of a bond, about 6 Å away and 2.2 Å into the amorphous Si₃N₄ from interface 1, Si₃N₄ under SiO₂. A carrier on such an atom counts as staying at the defect, but the place given and the model of the images don't follow it there. In HSE06's charge +1, 0 and −1 the added atom has displaced one of the stack's own, which leaves N34 as the interstitial. In HSE06's charge −2 and −3 the added atom has pushed one of the stack's own over 2 Å away. The place given is the added atom's, and the trap may lie several Å from it. A cell of twice the area moves HSE06's energy of charge +3 by +0.17 eV, +2 by +0.23 eV and −3 by +0.29 eV, so the values aren't converged to better than that.", "HSE06": 4.32, "HISS": 4.81, "r²SCAN": 3.6}, {"member": "0.1 Å into the amorphous SiO₂ from interface 1, Si₃N₄ under SiO₂ (started beside O246)", "note": "In r²SCAN the search found a lower electronic state for charge +1, whose energy is given without a relaxation of its own. In HSE06 these atoms have left their sites in the clean stack, by up to 3.3 Å: in charge +1 and 0, O235 and O246; in charge −1, −2 and −3, O235. The energies and levels of such a charge include that rearrangement. In charge −2 the atoms ended in different forms in HSE06 and r²SCAN, so part of their difference is one of structure. In HSE06's charge +1, 0, −2 and −3 the added atom has pushed one of the stack's own over 2 Å away. The place given is the added atom's, and the trap may lie several Å from it. A cell of twice the area moves HSE06's energy of charge +1 by +0.25 eV, 0 by +0.25 eV and −3 by +0.37 eV, so the values aren't converged to better than that.", "HSE06": 5.1, "HISS": 5.66, "r²SCAN": 4.31}, {"member": "5.4 Å into the amorphous SiO₂ from interface 1, Si₃N₄ under SiO₂ (started beside O257)", "HSE06": 6.56, "HISS": 7.12, "r²SCAN": 5.78}]}, {"quantity": "the level 0/−1, in eV over the valence edge of amorphous Si₃N₄", "methods_and_checks": ["Plane-wave PAW DFT, with waves that fade out about a cutoff of 510 eV and end at 561, the one k-point (¼, ¼, ¼) and 0.01 eV of Gaussian smearing. The meta-GGA r²SCAN and the screened hybrid HSE06 each relaxed all the atoms, at a fixed lattice. Each cell is a periodic stack of 200 to 350 atoms or so, and a charge's images are corrected for in a model of layered dielectrics. Each charge has the lowest form that a search found near that site with the charge kept at the defect. Where a level lies outside the stack's gap, one of its charges is only metastable, and may lie several eV over a form that gives its carrier to the bands. A layer's band edges are calculated apart, in the same functional on a k-mesh, and lined up by the potential at its inner atoms. They are the bulk material's, and lack a thin layer's confinement, though a monolayer's are those of the lone sheet. A crystal's have r²SCAN's shift from spin–orbit coupling, which nothing else has, and a glass's lie in the tails of its bands. Against 10 measured levels of dangling bonds at Si and SiC under SiO₂, HSE06 was 0.58 eV off on average (28% of the gap). That failed our check, as it did no better between like cases than predicting no change. On Si its +1/0 levels were on average 0.31 eV too low (28%), and its 0/−1 levels 0.13 eV too high (12%). On SiC those of a C adatom over a second-layer C, which may not be the measured centre, were 2.01 eV too high (62%). Against 46 measured levels of main-group defects in bulk crystals, placed in the middle of such stacks' channels, HSE06 gave a value for 43, and was 0.13 eV off on average (7% of the gap). That missed our marks, but beat predicting no change between like cases. Against 24 measured levels of transition metals placed likewise, HSE06 was 0.18 eV off on average (13% of the gap). That passed our check. Against 9 measured levels in insulators, which are less surely assigned, HSE06 gave a value for 7, and was 0.54 eV off on average (8% of the insulator's calculated gap), mostly too low. That missed our marks, but beat predicting no change between like cases. Against 36 measured valence offsets at insulators, HSE06 was 0.73 eV off on average (36% of their size), mostly too low. That missed our marks, but beat predicting no change between like cases. HSE06's isotropic hyperfine couplings were a median of 22% from 9 measured ones. That missed our marks, but beat predicting no change between like cases."], "members": [{"member": "in charge 0, 5.9 Å into the amorphous Si₃N₄ from interface 1, Si₃N₄ under SiO₂; in charge −1, 6.0 Å into the amorphous Si₃N₄ from interface 1, Si₃N₄ under SiO₂ (started beside N2)", "note": "In HSE06's charge +1 the added atom has pushed one of the stack's own over 2 Å away. The place given is the added atom's, and the trap may lie several Å from it.", "HSE06": 1.53, "HISS": 1.96, "TASK": 1.03, "r²SCAN": 0.96}, {"member": "in charge 0, 3.1 Å into the amorphous Si₃N₄ from interface 1, Si₃N₄ under SiO₂; in charge −1, 3.4 Å into the amorphous Si₃N₄ from interface 1, Si₃N₄ under SiO₂ (started beside N67)", "note": "In charge −3 the atoms ended in different forms in HSE06 and r²SCAN, so part of their difference is one of structure.", "HSE06": 1.57, "HISS": 2.04, "TASK": 1.05, "r²SCAN": 0.91}, {"member": "in charge 0, 1.3 Å into the amorphous Si₃N₄ from interface 1, Si₃N₄ under SiO₂; in charge −1, 1.5 Å into the amorphous Si₃N₄ from interface 1, Si₃N₄ under SiO₂ (started beside O255)"}, {"member": "in charge 0, 0.1 Å into the amorphous Si₃N₄ from interface 1, Si₃N₄ under SiO₂; in charge −1, 0.5 Å into the amorphous Si₃N₄ from interface 1, Si₃N₄ under SiO₂ (started beside N34)", "note": "In HSE06 these atoms have left their sites in the clean stack, by up to 2.5 Å: in charge −2 and −3, O194 and O262. The energies and levels of such a charge include that rearrangement. In HSE06's charge +3 and +2 the defect's rebonding has left Si188 short of a bond, about 6 Å away and 2.2 Å into the amorphous Si₃N₄ from interface 1, Si₃N₄ under SiO₂. A carrier on such an atom counts as staying at the defect, but the place given and the model of the images don't follow it there. In HSE06's charge +1, 0 and −1 the added atom has displaced one of the stack's own, which leaves N34 as the interstitial. In HSE06's charge −2 and −3 the added atom has pushed one of the stack's own over 2 Å away. The place given is the added atom's, and the trap may lie several Å from it. A cell of twice the area moves HSE06's energy of charge +3 by +0.17 eV, +2 by +0.23 eV and −3 by +0.29 eV, so the values aren't converged to better than that.", "HSE06": 1.49, "HISS": 2.06, "TASK": 0.98, "r²SCAN": 0.84}, {"member": "in charge 0, 1.7 Å into the amorphous SiO₂ from interface 1, Si₃N₄ under SiO₂; in charge −1, 0.1 Å into the amorphous SiO₂ from interface 1, Si₃N₄ under SiO₂ (started beside O246)", "note": "In r²SCAN the search found a lower electronic state for charge +1, whose energy is given without a relaxation of its own. In HSE06 these atoms have left their sites in the clean stack, by up to 3.3 Å: in charge +1 and 0, O235 and O246; in charge −1, −2 and −3, O235. The energies and levels of such a charge include that rearrangement. In charge −2 the atoms ended in different forms in HSE06 and r²SCAN, so part of their difference is one of structure. In HSE06's charge +1, 0, −2 and −3 the added atom has pushed one of the stack's own over 2 Å away. The place given is the added atom's, and the trap may lie several Å from it. A cell of twice the area moves HSE06's energy of charge +1 by +0.25 eV, 0 by +0.25 eV and −3 by +0.37 eV, so the values aren't converged to better than that.", "HSE06": 1.04, "HISS": 1.48, "TASK": 0.65, "r²SCAN": 0.33}, {"member": "in charge 0, 5.6 Å into the amorphous SiO₂ from interface 1, Si₃N₄ under SiO₂; in charge −1, 5.4 Å into the amorphous SiO₂ from interface 1, Si₃N₄ under SiO₂ (started beside O257)", "HSE06": 2.63, "HISS": 3.23, "TASK": 1.98, "r²SCAN": 1.91}]}, {"quantity": "the formation energy of charge 0, in eV, with atoms exchanged with their elements", "methods_and_checks": ["Plane-wave PAW DFT, with waves that fade out about a cutoff of 510 eV and end at 561, the one k-point (¼, ¼, ¼) and 0.01 eV of Gaussian smearing. The meta-GGA r²SCAN and the screened hybrid HSE06 each relaxed all the atoms, at a fixed lattice. Each cell is a periodic stack of 200 to 350 atoms or so, and a charge's images are corrected for in a model of layered dielectrics. Each charge has the lowest form that a search found near that site with the charge kept at the defect. Where a level lies outside the stack's gap, one of its charges is only metastable, and may lie several eV over a form that gives its carrier to the bands. A layer's band edges are calculated apart, in the same functional on a k-mesh, and lined up by the potential at its inner atoms. They are the bulk material's, and lack a thin layer's confinement, though a monolayer's are those of the lone sheet. A crystal's have r²SCAN's shift from spin–orbit coupling, which nothing else has, and a glass's lie in the tails of its bands. Against 10 measured levels of dangling bonds at Si and SiC under SiO₂, HSE06 was 0.58 eV off on average (28% of the gap). That failed our check, as it did no better between like cases than predicting no change. On Si its +1/0 levels were on average 0.31 eV too low (28%), and its 0/−1 levels 0.13 eV too high (12%). On SiC those of a C adatom over a second-layer C, which may not be the measured centre, were 2.01 eV too high (62%). Against 46 measured levels of main-group defects in bulk crystals, placed in the middle of such stacks' channels, HSE06 gave a value for 43, and was 0.13 eV off on average (7% of the gap). That missed our marks, but beat predicting no change between like cases. Against 24 measured levels of transition metals placed likewise, HSE06 was 0.18 eV off on average (13% of the gap). That passed our check. Against 9 measured levels in insulators, which are less surely assigned, HSE06 gave a value for 7, and was 0.54 eV off on average (8% of the insulator's calculated gap), mostly too low. That missed our marks, but beat predicting no change between like cases. Against 36 measured valence offsets at insulators, HSE06 was 0.73 eV off on average (36% of their size), mostly too low. That missed our marks, but beat predicting no change between like cases. HSE06's isotropic hyperfine couplings were a median of 22% from 9 measured ones. That missed our marks, but beat predicting no change between like cases."], "members": [{"member": "5.9 Å into the amorphous Si₃N₄ from interface 1, Si₃N₄ under SiO₂ (started beside N2)", "note": "In HSE06's charge +1 the added atom has pushed one of the stack's own over 2 Å away. The place given is the added atom's, and the trap may lie several Å from it.", "HSE06": 1.64, "HISS": 1.58, "r²SCAN": 1.59}, {"member": "3.1 Å into the amorphous Si₃N₄ from interface 1, Si₃N₄ under SiO₂ (started beside N67)", "note": "In charge −3 the atoms ended in different forms in HSE06 and r²SCAN, so part of their difference is one of structure.", "HSE06": 1.58, "HISS": 1.41, "r²SCAN": 1.46}, {"member": "1.3 Å into the amorphous Si₃N₄ from interface 1, Si₃N₄ under SiO₂ (started beside O255)"}, {"member": "0.1 Å into the amorphous Si₃N₄ from interface 1, Si₃N₄ under SiO₂ (started beside N34)", "note": "In HSE06 these atoms have left their sites in the clean stack, by up to 2.5 Å: in charge −2 and −3, O194 and O262. The energies and levels of such a charge include that rearrangement. In HSE06's charge +3 and +2 the defect's rebonding has left Si188 short of a bond, about 6 Å away and 2.2 Å into the amorphous Si₃N₄ from interface 1, Si₃N₄ under SiO₂. A carrier on such an atom counts as staying at the defect, but the place given and the model of the images don't follow it there. In HSE06's charge +1, 0 and −1 the added atom has displaced one of the stack's own, which leaves N34 as the interstitial. In HSE06's charge −2 and −3 the added atom has pushed one of the stack's own over 2 Å away. The place given is the added atom's, and the trap may lie several Å from it. A cell of twice the area moves HSE06's energy of charge +3 by +0.17 eV, +2 by +0.23 eV and −3 by +0.29 eV, so the values aren't converged to better than that.", "HSE06": 2.83, "HISS": 2.74, "r²SCAN": 2.75}, {"member": "1.7 Å into the amorphous SiO₂ from interface 1, Si₃N₄ under SiO₂ (started beside O246)", "note": "In r²SCAN the search found a lower electronic state for charge +1, whose energy is given without a relaxation of its own. In HSE06 these atoms have left their sites in the clean stack, by up to 3.3 Å: in charge +1 and 0, O235 and O246; in charge −1, −2 and −3, O235. The energies and levels of such a charge include that rearrangement. In charge −2 the atoms ended in different forms in HSE06 and r²SCAN, so part of their difference is one of structure. In HSE06's charge +1, 0, −2 and −3 the added atom has pushed one of the stack's own over 2 Å away. The place given is the added atom's, and the trap may lie several Å from it. A cell of twice the area moves HSE06's energy of charge +1 by +0.25 eV, 0 by +0.25 eV and −3 by +0.37 eV, so the values aren't converged to better than that.", "HSE06": 4.06, "HISS": 4.18, "r²SCAN": 3.97}, {"member": "5.6 Å into the amorphous SiO₂ from interface 1, Si₃N₄ under SiO₂ (started beside O257)", "HSE06": 3.94, "HISS": 3.89, "r²SCAN": 3.86}]}, {"quantity": "the level +1/0, in eV over the valence edge of amorphous Si₃N₄", "methods_and_checks": ["Plane-wave PAW DFT, with waves that fade out about a cutoff of 510 eV and end at 561, the one k-point (¼, ¼, ¼) and 0.01 eV of Gaussian smearing. The meta-GGA r²SCAN and the screened hybrid HSE06 each relaxed all the atoms, at a fixed lattice. Each cell is a periodic stack of 200 to 350 atoms or so, and a charge's images are corrected for in a model of layered dielectrics. Each charge has the lowest form that a search found near that site with the charge kept at the defect. Where a level lies outside the stack's gap, one of its charges is only metastable, and may lie several eV over a form that gives its carrier to the bands. A layer's band edges are calculated apart, in the same functional on a k-mesh, and lined up by the potential at its inner atoms. They are the bulk material's, and lack a thin layer's confinement, though a monolayer's are those of the lone sheet. A crystal's have r²SCAN's shift from spin–orbit coupling, which nothing else has, and a glass's lie in the tails of its bands. Against 10 measured levels of dangling bonds at Si and SiC under SiO₂, HSE06 was 0.58 eV off on average (28% of the gap). That failed our check, as it did no better between like cases than predicting no change. On Si its +1/0 levels were on average 0.31 eV too low (28%), and its 0/−1 levels 0.13 eV too high (12%). On SiC those of a C adatom over a second-layer C, which may not be the measured centre, were 2.01 eV too high (62%). Against 46 measured levels of main-group defects in bulk crystals, placed in the middle of such stacks' channels, HSE06 gave a value for 43, and was 0.13 eV off on average (7% of the gap). That missed our marks, but beat predicting no change between like cases. Against 24 measured levels of transition metals placed likewise, HSE06 was 0.18 eV off on average (13% of the gap). That passed our check. Against 9 measured levels in insulators, which are less surely assigned, HSE06 gave a value for 7, and was 0.54 eV off on average (8% of the insulator's calculated gap), mostly too low. That missed our marks, but beat predicting no change between like cases. Against 36 measured valence offsets at insulators, HSE06 was 0.73 eV off on average (36% of their size), mostly too low. That missed our marks, but beat predicting no change between like cases. HSE06's isotropic hyperfine couplings were a median of 22% from 9 measured ones. That missed our marks, but beat predicting no change between like cases."], "members": [{"member": "in charge +1, 5.8 Å into the amorphous Si₃N₄ from interface 1, Si₃N₄ under SiO₂; in charge 0, 5.9 Å into the amorphous Si₃N₄ from interface 1, Si₃N₄ under SiO₂ (started beside N2)", "note": "In HSE06's charge +1 the added atom has pushed one of the stack's own over 2 Å away. The place given is the added atom's, and the trap may lie several Å from it.", "HSE06": 0.77, "HISS": 1.21, "TASK": 0.03, "r²SCAN": 0.02}, {"member": "in charge +1, 3.1 Å into the amorphous Si₃N₄ from interface 1, Si₃N₄ under SiO₂; in charge 0, 3.1 Å into the amorphous Si₃N₄ from interface 1, Si₃N₄ under SiO₂ (started beside N67)", "note": "In charge −3 the atoms ended in different forms in HSE06 and r²SCAN, so part of their difference is one of structure.", "HSE06": 0.87, "HISS": 1.21, "TASK": 0.32, "r²SCAN": 0.25}, {"member": "in charge +1, 1.3 Å into the amorphous Si₃N₄ from interface 1, Si₃N₄ under SiO₂; in charge 0, 1.3 Å into the amorphous Si₃N₄ from interface 1, Si₃N₄ under SiO₂ (started beside O255)", "HSE06": 0.7, "HISS": 1.03, "TASK": 0.16, "r²SCAN": 0.05}, {"member": "in charge +1, 0.3 Å into the amorphous Si₃N₄ from interface 1, Si₃N₄ under SiO₂; in charge 0, 0.1 Å into the amorphous Si₃N₄ from interface 1, Si₃N₄ under SiO₂ (started beside N34)", "note": "In HSE06 these atoms have left their sites in the clean stack, by up to 2.5 Å: in charge −2 and −3, O194 and O262. The energies and levels of such a charge include that rearrangement. In HSE06's charge +3 and +2 the defect's rebonding has left Si188 short of a bond, about 6 Å away and 2.2 Å into the amorphous Si₃N₄ from interface 1, Si₃N₄ under SiO₂. A carrier on such an atom counts as staying at the defect, but the place given and the model of the images don't follow it there. In HSE06's charge +1, 0 and −1 the added atom has displaced one of the stack's own, which leaves N34 as the interstitial. In HSE06's charge −2 and −3 the added atom has pushed one of the stack's own over 2 Å away. The place given is the added atom's, and the trap may lie several Å from it. A cell of twice the area moves HSE06's energy of charge +3 by +0.17 eV, +2 by +0.23 eV and −3 by +0.29 eV, so the values aren't converged to better than that.", "HSE06": 0.65, "HISS": 1.01, "TASK": 0.15, "r²SCAN": 0.05}, {"member": "in charge +1, 1.7 Å into the amorphous SiO₂ from interface 1, Si₃N₄ under SiO₂; in charge 0, 1.7 Å into the amorphous SiO₂ from interface 1, Si₃N₄ under SiO₂ (started beside O246)", "note": "In r²SCAN the search found a lower electronic state for charge +1, whose energy is given without a relaxation of its own. In HSE06 these atoms have left their sites in the clean stack, by up to 3.3 Å: in charge +1 and 0, O235 and O246; in charge −1, −2 and −3, O235. The energies and levels of such a charge include that rearrangement. In charge −2 the atoms ended in different forms in HSE06 and r²SCAN, so part of their difference is one of structure. In HSE06's charge +1, 0, −2 and −3 the added atom has pushed one of the stack's own over 2 Å away. The place given is the added atom's, and the trap may lie several Å from it. A cell of twice the area moves HSE06's energy of charge +1 by +0.25 eV, 0 by +0.25 eV and −3 by +0.37 eV, so the values aren't converged to better than that.", "HSE06": -0.15, "HISS": 0.19, "TASK": -0.72, "r²SCAN": -0.47}], "agreement": {"margin": 0.05, "HISS against HSE06": {"on_each_member's_sign": {"agree": 4, "disagree": 1}, "on_each_pair's_order": {"agree": 8, "disagree": 0, "too_close_to_tell": 2}, "mean_difference": 0.362, "mean_absolute_difference_as_percent_of_the_mean_size": 57.6, "mean_absolute_difference_in_changes_between_members_as_percent_of_their_mean_size": 11.1}, "TASK against HSE06": {"on_each_member's_sign": {"agree": 4, "disagree": 0, "too_close_to_tell": 1}, "on_each_pair's_order": {"agree": 7, "disagree": 2, "too_close_to_tell": 1}, "mean_difference": -0.58, "mean_absolute_difference_as_percent_of_the_mean_size": 92.4, "mean_absolute_difference_in_changes_between_members_as_percent_of_their_mean_size": 23.6}, "r²SCAN against HSE06": {"on_each_member's_sign": {"agree": 2, "disagree": 0, "too_close_to_tell": 3}, "on_each_pair's_order": {"agree": 7, "disagree": 0, "too_close_to_tell": 3}, "mean_difference": -0.588, "mean_absolute_difference_as_percent_of_the_mean_size": 93.6, "mean_absolute_difference_in_changes_between_members_as_percent_of_their_mean_size": 42.1}}}, {"quantity": "the formation energy of charge +1, in eV, with atoms exchanged with their elements and the Fermi level at the valence edge of amorphous Si₃N₄", "methods_and_checks": ["Plane-wave PAW DFT, with waves that fade out about a cutoff of 510 eV and end at 561, the one k-point (¼, ¼, ¼) and 0.01 eV of Gaussian smearing. The meta-GGA r²SCAN and the screened hybrid HSE06 each relaxed all the atoms, at a fixed lattice. Each cell is a periodic stack of 200 to 350 atoms or so, and a charge's images are corrected for in a model of layered dielectrics. Each charge has the lowest form that a search found near that site with the charge kept at the defect. Where a level lies outside the stack's gap, one of its charges is only metastable, and may lie several eV over a form that gives its carrier to the bands. A layer's band edges are calculated apart, in the same functional on a k-mesh, and lined up by the potential at its inner atoms. They are the bulk material's, and lack a thin layer's confinement, though a monolayer's are those of the lone sheet. A crystal's have r²SCAN's shift from spin–orbit coupling, which nothing else has, and a glass's lie in the tails of its bands. Against 10 measured levels of dangling bonds at Si and SiC under SiO₂, HSE06 was 0.58 eV off on average (28% of the gap). That failed our check, as it did no better between like cases than predicting no change. On Si its +1/0 levels were on average 0.31 eV too low (28%), and its 0/−1 levels 0.13 eV too high (12%). On SiC those of a C adatom over a second-layer C, which may not be the measured centre, were 2.01 eV too high (62%). Against 46 measured levels of main-group defects in bulk crystals, placed in the middle of such stacks' channels, HSE06 gave a value for 43, and was 0.13 eV off on average (7% of the gap). That missed our marks, but beat predicting no change between like cases. Against 24 measured levels of transition metals placed likewise, HSE06 was 0.18 eV off on average (13% of the gap). That passed our check. Against 9 measured levels in insulators, which are less surely assigned, HSE06 gave a value for 7, and was 0.54 eV off on average (8% of the insulator's calculated gap), mostly too low. That missed our marks, but beat predicting no change between like cases. Against 36 measured valence offsets at insulators, HSE06 was 0.73 eV off on average (36% of their size), mostly too low. That missed our marks, but beat predicting no change between like cases. HSE06's isotropic hyperfine couplings were a median of 22% from 9 measured ones. That missed our marks, but beat predicting no change between like cases."], "members": [{"member": "5.8 Å into the amorphous Si₃N₄ from interface 1, Si₃N₄ under SiO₂ (started beside N2)", "note": "In HSE06's charge +1 the added atom has pushed one of the stack's own over 2 Å away. The place given is the added atom's, and the trap may lie several Å from it.", "HSE06": 0.87, "HISS": 0.37, "r²SCAN": 1.57}, {"member": "3.1 Å into the amorphous Si₃N₄ from interface 1, Si₃N₄ under SiO₂ (started beside N67)", "note": "In charge −3 the atoms ended in different forms in HSE06 and r²SCAN, so part of their difference is one of structure.", "HSE06": 0.71, "HISS": 0.2, "r²SCAN": 1.21}, {"member": "1.3 Å into the amorphous Si₃N₄ from interface 1, Si₃N₄ under SiO₂ (started beside O255)"}, {"member": "0.3 Å into the amorphous Si₃N₄ from interface 1, Si₃N₄ under SiO₂ (started beside N34)", "note": "In HSE06 these atoms have left their sites in the clean stack, by up to 2.5 Å: in charge −2 and −3, O194 and O262. The energies and levels of such a charge include that rearrangement. In HSE06's charge +3 and +2 the defect's rebonding has left Si188 short of a bond, about 6 Å away and 2.2 Å into the amorphous Si₃N₄ from interface 1, Si₃N₄ under SiO₂. A carrier on such an atom counts as staying at the defect, but the place given and the model of the images don't follow it there. In HSE06's charge +1, 0 and −1 the added atom has displaced one of the stack's own, which leaves N34 as the interstitial. In HSE06's charge −2 and −3 the added atom has pushed one of the stack's own over 2 Å away. The place given is the added atom's, and the trap may lie several Å from it. A cell of twice the area moves HSE06's energy of charge +3 by +0.17 eV, +2 by +0.23 eV and −3 by +0.29 eV, so the values aren't converged to better than that.", "HSE06": 2.18, "HISS": 1.73, "r²SCAN": 2.7}, {"member": "1.7 Å into the amorphous SiO₂ from interface 1, Si₃N₄ under SiO₂ (started beside O246)", "note": "In r²SCAN the search found a lower electronic state for charge +1, whose energy is given without a relaxation of its own. In HSE06 these atoms have left their sites in the clean stack, by up to 3.3 Å: in charge +1 and 0, O235 and O246; in charge −1, −2 and −3, O235. The energies and levels of such a charge include that rearrangement. In charge −2 the atoms ended in different forms in HSE06 and r²SCAN, so part of their difference is one of structure. In HSE06's charge +1, 0, −2 and −3 the added atom has pushed one of the stack's own over 2 Å away. The place given is the added atom's, and the trap may lie several Å from it. A cell of twice the area moves HSE06's energy of charge +1 by +0.25 eV, 0 by +0.25 eV and −3 by +0.37 eV, so the values aren't converged to better than that.", "HSE06": 4.21, "HISS": 3.99, "r²SCAN": 4.45}]}, {"quantity": "the formation energy of charge −3, in eV, with atoms exchanged with their elements and the Fermi level at the valence edge of amorphous Si₃N₄", "methods_and_checks": ["Plane-wave PAW DFT, with waves that fade out about a cutoff of 510 eV and end at 561, the one k-point (¼, ¼, ¼) and 0.01 eV of Gaussian smearing. The meta-GGA r²SCAN and the screened hybrid HSE06 each relaxed all the atoms, at a fixed lattice. Each cell is a periodic stack of 200 to 350 atoms or so, and a charge's images are corrected for in a model of layered dielectrics. Each charge has the lowest form that a search found near that site with the charge kept at the defect. Where a level lies outside the stack's gap, one of its charges is only metastable, and may lie several eV over a form that gives its carrier to the bands. A layer's band edges are calculated apart, in the same functional on a k-mesh, and lined up by the potential at its inner atoms. They are the bulk material's, and lack a thin layer's confinement, though a monolayer's are those of the lone sheet. A crystal's have r²SCAN's shift from spin–orbit coupling, which nothing else has, and a glass's lie in the tails of its bands. Against 10 measured levels of dangling bonds at Si and SiC under SiO₂, HSE06 was 0.58 eV off on average (28% of the gap). That failed our check, as it did no better between like cases than predicting no change. On Si its +1/0 levels were on average 0.31 eV too low (28%), and its 0/−1 levels 0.13 eV too high (12%). On SiC those of a C adatom over a second-layer C, which may not be the measured centre, were 2.01 eV too high (62%). Against 46 measured levels of main-group defects in bulk crystals, placed in the middle of such stacks' channels, HSE06 gave a value for 43, and was 0.13 eV off on average (7% of the gap). That missed our marks, but beat predicting no change between like cases. Against 24 measured levels of transition metals placed likewise, HSE06 was 0.18 eV off on average (13% of the gap). That passed our check. Against 9 measured levels in insulators, which are less surely assigned, HSE06 gave a value for 7, and was 0.54 eV off on average (8% of the insulator's calculated gap), mostly too low. That missed our marks, but beat predicting no change between like cases. Against 36 measured valence offsets at insulators, HSE06 was 0.73 eV off on average (36% of their size), mostly too low. That missed our marks, but beat predicting no change between like cases. HSE06's isotropic hyperfine couplings were a median of 22% from 9 measured ones. That missed our marks, but beat predicting no change between like cases."], "members": [{"member": "3.4 Å into the amorphous Si₃N₄ from interface 1, Si₃N₄ under SiO₂ (started beside N67)", "note": "In charge −3 the atoms ended in different forms in HSE06 and r²SCAN, so part of their difference is one of structure.", "HSE06": 9.62, "HISS": 11.25, "r²SCAN": 7.36}, {"member": "0.6 Å into the amorphous SiO₂ from interface 1, Si₃N₄ under SiO₂ (started beside O246)", "note": "In r²SCAN the search found a lower electronic state for charge +1, whose energy is given without a relaxation of its own. In HSE06 these atoms have left their sites in the clean stack, by up to 3.3 Å: in charge +1 and 0, O235 and O246; in charge −1, −2 and −3, O235. The energies and levels of such a charge include that rearrangement. In charge −2 the atoms ended in different forms in HSE06 and r²SCAN, so part of their difference is one of structure. In HSE06's charge +1, 0, −2 and −3 the added atom has pushed one of the stack's own over 2 Å away. The place given is the added atom's, and the trap may lie several Å from it. A cell of twice the area moves HSE06's energy of charge +1 by +0.25 eV, 0 by +0.25 eV and −3 by +0.37 eV, so the values aren't converged to better than that.", "HSE06": 9.03, "HISS": 10.54, "r²SCAN": 6.79}, {"member": "1.3 Å into the amorphous SiO₂ from interface 1, Si₃N₄ under SiO₂ (started beside N34)", "note": "In HSE06 these atoms have left their sites in the clean stack, by up to 2.5 Å: in charge −2 and −3, O194 and O262. The energies and levels of such a charge include that rearrangement. In HSE06's charge +3 and +2 the defect's rebonding has left Si188 short of a bond, about 6 Å away and 2.2 Å into the amorphous Si₃N₄ from interface 1, Si₃N₄ under SiO₂. A carrier on such an atom counts as staying at the defect, but the place given and the model of the images don't follow it there. In HSE06's charge +1, 0 and −1 the added atom has displaced one of the stack's own, which leaves N34 as the interstitial. In HSE06's charge −2 and −3 the added atom has pushed one of the stack's own over 2 Å away. The place given is the added atom's, and the trap may lie several Å from it. A cell of twice the area moves HSE06's energy of charge +3 by +0.17 eV, +2 by +0.23 eV and −3 by +0.29 eV, so the values aren't converged to better than that.", "HSE06": 9.82, "HISS": 11.47, "r²SCAN": 7.54}], "agreement": {"margin": 0.05, "all methods": {"on_each_member's_sign": {"agree": 3, "disagree": 0}, "on_each_pair's_order": {"agree": 3, "disagree": 0}}, "HISS against HSE06": {"on_each_member's_sign": {"agree": 3, "disagree": 0}, "on_each_pair's_order": {"agree": 3, "disagree": 0}, "mean_difference": 1.6, "mean_absolute_difference_as_percent_of_the_mean_size": 16.8, "mean_absolute_difference_in_changes_between_members_as_percent_of_their_mean_size": 17.7}, "r²SCAN against HSE06": {"on_each_member's_sign": {"agree": 3, "disagree": 0}, "on_each_pair's_order": {"agree": 3, "disagree": 0}, "mean_difference": -2.26, "mean_absolute_difference_as_percent_of_the_mean_size": 23.8, "mean_absolute_difference_in_changes_between_members_as_percent_of_their_mean_size": 5.1}}}, {"quantity": "the level −1/−3, in eV over the valence edge of amorphous Si₃N₄", "methods_and_checks": ["Plane-wave PAW DFT, with waves that fade out about a cutoff of 510 eV and end at 561, the one k-point (¼, ¼, ¼) and 0.01 eV of Gaussian smearing. The meta-GGA r²SCAN and the screened hybrid HSE06 each relaxed all the atoms, at a fixed lattice. Each cell is a periodic stack of 200 to 350 atoms or so, and a charge's images are corrected for in a model of layered dielectrics. Each charge has the lowest form that a search found near that site with the charge kept at the defect. Where a level lies outside the stack's gap, one of its charges is only metastable, and may lie several eV over a form that gives its carrier to the bands. A layer's band edges are calculated apart, in the same functional on a k-mesh, and lined up by the potential at its inner atoms. They are the bulk material's, and lack a thin layer's confinement, though a monolayer's are those of the lone sheet. A crystal's have r²SCAN's shift from spin–orbit coupling, which nothing else has, and a glass's lie in the tails of its bands. Against 10 measured levels of dangling bonds at Si and SiC under SiO₂, HSE06 was 0.58 eV off on average (28% of the gap). That failed our check, as it did no better between like cases than predicting no change. On Si its +1/0 levels were on average 0.31 eV too low (28%), and its 0/−1 levels 0.13 eV too high (12%). On SiC those of a C adatom over a second-layer C, which may not be the measured centre, were 2.01 eV too high (62%). Against 46 measured levels of main-group defects in bulk crystals, placed in the middle of such stacks' channels, HSE06 gave a value for 43, and was 0.13 eV off on average (7% of the gap). That missed our marks, but beat predicting no change between like cases. Against 24 measured levels of transition metals placed likewise, HSE06 was 0.18 eV off on average (13% of the gap). That passed our check. Against 9 measured levels in insulators, which are less surely assigned, HSE06 gave a value for 7, and was 0.54 eV off on average (8% of the insulator's calculated gap), mostly too low. That missed our marks, but beat predicting no change between like cases. Against 36 measured valence offsets at insulators, HSE06 was 0.73 eV off on average (36% of their size), mostly too low. That missed our marks, but beat predicting no change between like cases. HSE06's isotropic hyperfine couplings were a median of 22% from 9 measured ones. That missed our marks, but beat predicting no change between like cases."], "members": [{"member": "in charge −1, 3.4 Å into the amorphous Si₃N₄ from interface 1, Si₃N₄ under SiO₂; in charge −3, 3.4 Å into the amorphous Si₃N₄ from interface 1, Si₃N₄ under SiO₂ (started beside N67)", "note": "In charge −3 the atoms ended in different forms in HSE06 and r²SCAN, so part of their difference is one of structure.", "HSE06": 3.24, "HISS": 3.9, "TASK": 2.57, "r²SCAN": 2.5}, {"member": "in charge −1, 0.1 Å into the amorphous SiO₂ from interface 1, Si₃N₄ under SiO₂; in charge −3, 0.6 Å into the amorphous SiO₂ from interface 1, Si₃N₄ under SiO₂ (started beside O246)", "note": "In r²SCAN the search found a lower electronic state for charge +1, whose energy is given without a relaxation of its own. In HSE06 these atoms have left their sites in the clean stack, by up to 3.3 Å: in charge +1 and 0, O235 and O246; in charge −1, −2 and −3, O235. The energies and levels of such a charge include that rearrangement. In charge −2 the atoms ended in different forms in HSE06 and r²SCAN, so part of their difference is one of structure. In HSE06's charge +1, 0, −2 and −3 the added atom has pushed one of the stack's own over 2 Å away. The place given is the added atom's, and the trap may lie several Å from it. A cell of twice the area moves HSE06's energy of charge +1 by +0.25 eV, 0 by +0.25 eV and −3 by +0.37 eV, so the values aren't converged to better than that.", "HSE06": 1.97, "HISS": 2.44, "TASK": 1.2, "r²SCAN": 1.24}, {"member": "in charge −1, 0.5 Å into the amorphous Si₃N₄ from interface 1, Si₃N₄ under SiO₂; in charge −3, 1.3 Å into the amorphous SiO₂ from interface 1, Si₃N₄ under SiO₂ (started beside N34)", "note": "In HSE06 these atoms have left their sites in the clean stack, by up to 2.5 Å: in charge −2 and −3, O194 and O262. The energies and levels of such a charge include that rearrangement. In HSE06's charge +3 and +2 the defect's rebonding has left Si188 short of a bond, about 6 Å away and 2.2 Å into the amorphous Si₃N₄ from interface 1, Si₃N₄ under SiO₂. A carrier on such an atom counts as staying at the defect, but the place given and the model of the images don't follow it there. In HSE06's charge +1, 0 and −1 the added atom has displaced one of the stack's own, which leaves N34 as the interstitial. In HSE06's charge −2 and −3 the added atom has pushed one of the stack's own over 2 Å away. The place given is the added atom's, and the trap may lie several Å from it. A cell of twice the area moves HSE06's energy of charge +3 by +0.17 eV, +2 by +0.23 eV and −3 by +0.29 eV, so the values aren't converged to better than that.", "HSE06": 2.75, "HISS": 3.33, "TASK": 2.14, "r²SCAN": 1.97}], "agreement": {"margin": 0.05, "HISS against HSE06": {"on_each_member's_sign": {"agree": 3, "disagree": 0}, "on_each_pair's_order": {"agree": 3, "disagree": 0}, "mean_difference": 0.57, "mean_absolute_difference_as_percent_of_the_mean_size": 21.5, "mean_absolute_difference_in_changes_between_members_as_percent_of_their_mean_size": 15.0}, "TASK against HSE06": {"on_each_member's_sign": {"agree": 3, "disagree": 0}, "on_each_pair's_order": {"agree": 3, "disagree": 0}, "mean_difference": -0.683, "mean_absolute_difference_as_percent_of_the_mean_size": 25.8, "mean_absolute_difference_in_changes_between_members_as_percent_of_their_mean_size": 12.6}, "r²SCAN against HSE06": {"on_each_member's_sign": {"agree": 3, "disagree": 0}, "on_each_pair's_order": {"agree": 3, "disagree": 0}, "mean_difference": -0.75, "mean_absolute_difference_as_percent_of_the_mean_size": 28.3, "mean_absolute_difference_in_changes_between_members_as_percent_of_their_mean_size": 3.9}}}, {"quantity": "the level −2/−3, in eV over the valence edge of amorphous Si₃N₄", "methods_and_checks": ["Plane-wave PAW DFT, with waves that fade out about a cutoff of 510 eV and end at 561, the one k-point (¼, ¼, ¼) and 0.01 eV of Gaussian smearing. The meta-GGA r²SCAN and the screened hybrid HSE06 each relaxed all the atoms, at a fixed lattice. Each cell is a periodic stack of 200 to 350 atoms or so, and a charge's images are corrected for in a model of layered dielectrics. Each charge has the lowest form that a search found near that site with the charge kept at the defect. Where a level lies outside the stack's gap, one of its charges is only metastable, and may lie several eV over a form that gives its carrier to the bands. A layer's band edges are calculated apart, in the same functional on a k-mesh, and lined up by the potential at its inner atoms. They are the bulk material's, and lack a thin layer's confinement, though a monolayer's are those of the lone sheet. A crystal's have r²SCAN's shift from spin–orbit coupling, which nothing else has, and a glass's lie in the tails of its bands. Against 10 measured levels of dangling bonds at Si and SiC under SiO₂, HSE06 was 0.58 eV off on average (28% of the gap). That failed our check, as it did no better between like cases than predicting no change. On Si its +1/0 levels were on average 0.31 eV too low (28%), and its 0/−1 levels 0.13 eV too high (12%). On SiC those of a C adatom over a second-layer C, which may not be the measured centre, were 2.01 eV too high (62%). Against 46 measured levels of main-group defects in bulk crystals, placed in the middle of such stacks' channels, HSE06 gave a value for 43, and was 0.13 eV off on average (7% of the gap). That missed our marks, but beat predicting no change between like cases. Against 24 measured levels of transition metals placed likewise, HSE06 was 0.18 eV off on average (13% of the gap). That passed our check. Against 9 measured levels in insulators, which are less surely assigned, HSE06 gave a value for 7, and was 0.54 eV off on average (8% of the insulator's calculated gap), mostly too low. That missed our marks, but beat predicting no change between like cases. Against 36 measured valence offsets at insulators, HSE06 was 0.73 eV off on average (36% of their size), mostly too low. That missed our marks, but beat predicting no change between like cases. HSE06's isotropic hyperfine couplings were a median of 22% from 9 measured ones. That missed our marks, but beat predicting no change between like cases."], "members": [{"member": "in charge −2, 3.3 Å into the amorphous Si₃N₄ from interface 1, Si₃N₄ under SiO₂; in charge −3, 3.4 Å into the amorphous Si₃N₄ from interface 1, Si₃N₄ under SiO₂ (started beside N67)", "note": "In HSE06 these two charges are never the lowest together. In charge −3 the atoms ended in different forms in HSE06 and r²SCAN, so part of their difference is one of structure.", "HSE06": 3.1, "HISS": 3.78, "r²SCAN": 2.54}, {"member": "in charge −2, 0.5 Å into the amorphous SiO₂ from interface 1, Si₃N₄ under SiO₂; in charge −3, 0.6 Å into the amorphous SiO₂ from interface 1, Si₃N₄ under SiO₂ (started beside O246)", "note": "In HSE06 these two charges are never the lowest together. In r²SCAN the search found a lower electronic state for charge +1, whose energy is given without a relaxation of its own. In HSE06 these atoms have left their sites in the clean stack, by up to 3.3 Å: in charge +1 and 0, O235 and O246; in charge −1, −2 and −3, O235. The energies and levels of such a charge include that rearrangement. In charge −2 the atoms ended in different forms in HSE06 and r²SCAN, so part of their difference is one of structure. In HSE06's charge +1, 0, −2 and −3 the added atom has pushed one of the stack's own over 2 Å away. The place given is the added atom's, and the trap may lie several Å from it. A cell of twice the area moves HSE06's energy of charge +1 by +0.25 eV, 0 by +0.25 eV and −3 by +0.37 eV, so the values aren't converged to better than that.", "HSE06": 1.56, "HISS": 2.14, "TASK": 1.04, "r²SCAN": 0.77}, {"member": "in charge −2, 1.3 Å into the amorphous SiO₂ from interface 1, Si₃N₄ under SiO₂; in charge −3, 1.3 Å into the amorphous SiO₂ from interface 1, Si₃N₄ under SiO₂ (started beside N34)", "note": "In HSE06 these two charges are never the lowest together. In HSE06 these atoms have left their sites in the clean stack, by up to 2.5 Å: in charge −2 and −3, O194 and O262. The energies and levels of such a charge include that rearrangement. In HSE06's charge +3 and +2 the defect's rebonding has left Si188 short of a bond, about 6 Å away and 2.2 Å into the amorphous Si₃N₄ from interface 1, Si₃N₄ under SiO₂. A carrier on such an atom counts as staying at the defect, but the place given and the model of the images don't follow it there. In HSE06's charge +1, 0 and −1 the added atom has displaced one of the stack's own, which leaves N34 as the interstitial. In HSE06's charge −2 and −3 the added atom has pushed one of the stack's own over 2 Å away. The place given is the added atom's, and the trap may lie several Å from it. A cell of twice the area moves HSE06's energy of charge +3 by +0.17 eV, +2 by +0.23 eV and −3 by +0.29 eV, so the values aren't converged to better than that.", "HSE06": 1.82, "HISS": 2.34, "TASK": 1.15, "r²SCAN": 1.24}]}, {"quantity": "the level −1/−2, in eV over the valence edge of amorphous Si₃N₄", "methods_and_checks": ["Plane-wave PAW DFT, with waves that fade out about a cutoff of 510 eV and end at 561, the one k-point (¼, ¼, ¼) and 0.01 eV of Gaussian smearing. The meta-GGA r²SCAN and the screened hybrid HSE06 each relaxed all the atoms, at a fixed lattice. Each cell is a periodic stack of 200 to 350 atoms or so, and a charge's images are corrected for in a model of layered dielectrics. Each charge has the lowest form that a search found near that site with the charge kept at the defect. Where a level lies outside the stack's gap, one of its charges is only metastable, and may lie several eV over a form that gives its carrier to the bands. A layer's band edges are calculated apart, in the same functional on a k-mesh, and lined up by the potential at its inner atoms. They are the bulk material's, and lack a thin layer's confinement, though a monolayer's are those of the lone sheet. A crystal's have r²SCAN's shift from spin–orbit coupling, which nothing else has, and a glass's lie in the tails of its bands. Against 10 measured levels of dangling bonds at Si and SiC under SiO₂, HSE06 was 0.58 eV off on average (28% of the gap). That failed our check, as it did no better between like cases than predicting no change. On Si its +1/0 levels were on average 0.31 eV too low (28%), and its 0/−1 levels 0.13 eV too high (12%). On SiC those of a C adatom over a second-layer C, which may not be the measured centre, were 2.01 eV too high (62%). Against 46 measured levels of main-group defects in bulk crystals, placed in the middle of such stacks' channels, HSE06 gave a value for 43, and was 0.13 eV off on average (7% of the gap). That missed our marks, but beat predicting no change between like cases. Against 24 measured levels of transition metals placed likewise, HSE06 was 0.18 eV off on average (13% of the gap). That passed our check. Against 9 measured levels in insulators, which are less surely assigned, HSE06 gave a value for 7, and was 0.54 eV off on average (8% of the insulator's calculated gap), mostly too low. That missed our marks, but beat predicting no change between like cases. Against 36 measured valence offsets at insulators, HSE06 was 0.73 eV off on average (36% of their size), mostly too low. That missed our marks, but beat predicting no change between like cases. HSE06's isotropic hyperfine couplings were a median of 22% from 9 measured ones. That missed our marks, but beat predicting no change between like cases."], "members": [{"member": "in charge −1, 3.4 Å into the amorphous Si₃N₄ from interface 1, Si₃N₄ under SiO₂; in charge −2, 3.3 Å into the amorphous Si₃N₄ from interface 1, Si₃N₄ under SiO₂ (started beside N67)", "note": "In HSE06 these two charges are never the lowest together. In charge −3 the atoms ended in different forms in HSE06 and r²SCAN, so part of their difference is one of structure.", "HSE06": 3.37, "HISS": 4.02, "TASK": 2.45, "r²SCAN": 2.45}, {"member": "in charge −1, 0.1 Å into the amorphous SiO₂ from interface 1, Si₃N₄ under SiO₂; in charge −2, 0.5 Å into the amorphous SiO₂ from interface 1, Si₃N₄ under SiO₂ (started beside O246)", "note": "In HSE06 these two charges are never the lowest together. In r²SCAN the search found a lower electronic state for charge +1, whose energy is given without a relaxation of its own. In HSE06 these atoms have left their sites in the clean stack, by up to 3.3 Å: in charge +1 and 0, O235 and O246; in charge −1, −2 and −3, O235. The energies and levels of such a charge include that rearrangement. In charge −2 the atoms ended in different forms in HSE06 and r²SCAN, so part of their difference is one of structure. In HSE06's charge +1, 0, −2 and −3 the added atom has pushed one of the stack's own over 2 Å away. The place given is the added atom's, and the trap may lie several Å from it. A cell of twice the area moves HSE06's energy of charge +1 by +0.25 eV, 0 by +0.25 eV and −3 by +0.37 eV, so the values aren't converged to better than that.", "HSE06": 2.37, "HISS": 2.74, "TASK": 1.36, "r²SCAN": 1.72}, {"member": "in charge −1, 0.5 Å into the amorphous Si₃N₄ from interface 1, Si₃N₄ under SiO₂; in charge −2, 1.3 Å into the amorphous SiO₂ from interface 1, Si₃N₄ under SiO₂ (started beside N34)", "note": "In HSE06 these two charges are never the lowest together. In HSE06 these atoms have left their sites in the clean stack, by up to 2.5 Å: in charge −2 and −3, O194 and O262. The energies and levels of such a charge include that rearrangement. In HSE06's charge +3 and +2 the defect's rebonding has left Si188 short of a bond, about 6 Å away and 2.2 Å into the amorphous Si₃N₄ from interface 1, Si₃N₄ under SiO₂. A carrier on such an atom counts as staying at the defect, but the place given and the model of the images don't follow it there. In HSE06's charge +1, 0 and −1 the added atom has displaced one of the stack's own, which leaves N34 as the interstitial. In HSE06's charge −2 and −3 the added atom has pushed one of the stack's own over 2 Å away. The place given is the added atom's, and the trap may lie several Å from it. A cell of twice the area moves HSE06's energy of charge +3 by +0.17 eV, +2 by +0.23 eV and −3 by +0.29 eV, so the values aren't converged to better than that.", "HSE06": 3.68, "HISS": 4.32, "TASK": 3.12, "r²SCAN": 2.71}], "agreement": {"margin": 0.05, "HISS against HSE06": {"on_each_member's_sign": {"agree": 3, "disagree": 0}, "on_each_pair's_order": {"agree": 3, "disagree": 0}, "mean_difference": 0.553, "mean_absolute_difference_as_percent_of_the_mean_size": 17.6, "mean_absolute_difference_in_changes_between_members_as_percent_of_their_mean_size": 21.4}, "TASK against HSE06": {"on_each_member's_sign": {"agree": 3, "disagree": 0}, "on_each_pair's_order": {"agree": 3, "disagree": 0}, "mean_difference": -0.83, "mean_absolute_difference_as_percent_of_the_mean_size": 26.4, "mean_absolute_difference_in_changes_between_members_as_percent_of_their_mean_size": 34.4}, "r²SCAN against HSE06": {"on_each_member's_sign": {"agree": 3, "disagree": 0}, "on_each_pair's_order": {"agree": 3, "disagree": 0}, "mean_difference": -0.847, "mean_absolute_difference_as_percent_of_the_mean_size": 27.0, "mean_absolute_difference_in_changes_between_members_as_percent_of_their_mean_size": 24.4}}}, {"quantity": "the formation energy of charge −2, in eV, with atoms exchanged with their elements and the Fermi level at the valence edge of amorphous Si₃N₄", "methods_and_checks": ["Plane-wave PAW DFT, with waves that fade out about a cutoff of 510 eV and end at 561, the one k-point (¼, ¼, ¼) and 0.01 eV of Gaussian smearing. The meta-GGA r²SCAN and the screened hybrid HSE06 each relaxed all the atoms, at a fixed lattice. Each cell is a periodic stack of 200 to 350 atoms or so, and a charge's images are corrected for in a model of layered dielectrics. Each charge has the lowest form that a search found near that site with the charge kept at the defect. Where a level lies outside the stack's gap, one of its charges is only metastable, and may lie several eV over a form that gives its carrier to the bands. A layer's band edges are calculated apart, in the same functional on a k-mesh, and lined up by the potential at its inner atoms. They are the bulk material's, and lack a thin layer's confinement, though a monolayer's are those of the lone sheet. A crystal's have r²SCAN's shift from spin–orbit coupling, which nothing else has, and a glass's lie in the tails of its bands. Against 10 measured levels of dangling bonds at Si and SiC under SiO₂, HSE06 was 0.58 eV off on average (28% of the gap). That failed our check, as it did no better between like cases than predicting no change. On Si its +1/0 levels were on average 0.31 eV too low (28%), and its 0/−1 levels 0.13 eV too high (12%). On SiC those of a C adatom over a second-layer C, which may not be the measured centre, were 2.01 eV too high (62%). Against 46 measured levels of main-group defects in bulk crystals, placed in the middle of such stacks' channels, HSE06 gave a value for 43, and was 0.13 eV off on average (7% of the gap). That missed our marks, but beat predicting no change between like cases. Against 24 measured levels of transition metals placed likewise, HSE06 was 0.18 eV off on average (13% of the gap). That passed our check. Against 9 measured levels in insulators, which are less surely assigned, HSE06 gave a value for 7, and was 0.54 eV off on average (8% of the insulator's calculated gap), mostly too low. That missed our marks, but beat predicting no change between like cases. Against 36 measured valence offsets at insulators, HSE06 was 0.73 eV off on average (36% of their size), mostly too low. That missed our marks, but beat predicting no change between like cases. HSE06's isotropic hyperfine couplings were a median of 22% from 9 measured ones. That missed our marks, but beat predicting no change between like cases."], "members": [{"member": "3.3 Å into the amorphous Si₃N₄ from interface 1, Si₃N₄ under SiO₂ (started beside N67)", "note": "In charge −3 the atoms ended in different forms in HSE06 and r²SCAN, so part of their difference is one of structure.", "HSE06": 6.52, "HISS": 7.47, "r²SCAN": 4.82}, {"member": "0.5 Å into the amorphous SiO₂ from interface 1, Si₃N₄ under SiO₂ (started beside O246)", "note": "In r²SCAN the search found a lower electronic state for charge +1, whose energy is given without a relaxation of its own. In HSE06 these atoms have left their sites in the clean stack, by up to 3.3 Å: in charge +1 and 0, O235 and O246; in charge −1, −2 and −3, O235. The energies and levels of such a charge include that rearrangement. In charge −2 the atoms ended in different forms in HSE06 and r²SCAN, so part of their difference is one of structure. In HSE06's charge +1, 0, −2 and −3 the added atom has pushed one of the stack's own over 2 Å away. The place given is the added atom's, and the trap may lie several Å from it. A cell of twice the area moves HSE06's energy of charge +1 by +0.25 eV, 0 by +0.25 eV and −3 by +0.37 eV, so the values aren't converged to better than that.", "HSE06": 7.47, "HISS": 8.4, "r²SCAN": 6.02}, {"member": "1.3 Å into the amorphous SiO₂ from interface 1, Si₃N₄ under SiO₂ (started beside N34)", "note": "In HSE06 these atoms have left their sites in the clean stack, by up to 2.5 Å: in charge −2 and −3, O194 and O262. The energies and levels of such a charge include that rearrangement. In HSE06's charge +3 and +2 the defect's rebonding has left Si188 short of a bond, about 6 Å away and 2.2 Å into the amorphous Si₃N₄ from interface 1, Si₃N₄ under SiO₂. A carrier on such an atom counts as staying at the defect, but the place given and the model of the images don't follow it there. In HSE06's charge +1, 0 and −1 the added atom has displaced one of the stack's own, which leaves N34 as the interstitial. In HSE06's charge −2 and −3 the added atom has pushed one of the stack's own over 2 Å away. The place given is the added atom's, and the trap may lie several Å from it. A cell of twice the area moves HSE06's energy of charge +3 by +0.17 eV, +2 by +0.23 eV and −3 by +0.29 eV, so the values aren't converged to better than that.", "HSE06": 8.0, "HISS": 9.13, "r²SCAN": 6.31}], "agreement": {"margin": 0.05, "all methods": {"on_each_member's_sign": {"agree": 3, "disagree": 0}, "on_each_pair's_order": {"agree": 3, "disagree": 0}}, "HISS against HSE06": {"on_each_member's_sign": {"agree": 3, "disagree": 0}, "on_each_pair's_order": {"agree": 3, "disagree": 0}, "mean_difference": 1.0, "mean_absolute_difference_as_percent_of_the_mean_size": 13.7, "mean_absolute_difference_in_changes_between_members_as_percent_of_their_mean_size": 13.5}, "r²SCAN against HSE06": {"on_each_member's_sign": {"agree": 3, "disagree": 0}, "on_each_pair's_order": {"agree": 3, "disagree": 0}, "mean_difference": -1.61, "mean_absolute_difference_as_percent_of_the_mean_size": 22.0, "mean_absolute_difference_in_changes_between_members_as_percent_of_their_mean_size": 16.9}}}]}